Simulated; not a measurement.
{"formula": "Mg2SBr2", "space_group": "P-3m1", "property": "relaxed structure and formation energy", "method": {"name": "r²SCAN+rVV10", "program": "dft", "known_error": "On layered crystals in our tests, it missed measured formation enthalpies by 0.08 eV per atom and volumes by 1.9% on average. Its competing phases and elements may have used any of our builds. Put on one zero, their energies agreed within 0.13 meV per atom in nine of ten, but about one magnetic run in fifty ended in another state."}, "notes": ["A learned potential took the relaxation's first steps, and DFT finished it. No distortion of lower symmetry was looked for, except any that an order of spins or orbitals brings, so the crystal may be unstable against one.", "The hull is built from a list of measured and predicted phases of these elements, in the same method. Most of those were relaxed by a learned potential and then loosely by DFT, which in a few left the potential's cell as it was.", "The gap in r²SCAN+rVV10 is typically 20 to 30% too narrow, by our tests."], "structure": {"cell": {"a": 3.749, "c": 9.312}, "sites": [["Mg", "2d", "1/3", "2/3", 0.1596], ["S", "1a", 0, 0, 0], ["Br", "2d", "1/3", "2/3", 0.6768]], "relaxed_in": "r²SCAN+rVV10", "before_relaxation": {"source": "a calculated one from the Alexandria database", "space_group": "P-3m1", "cell": {"a": 3.786, "c": 10.044}, "sites": [["Mg", "2d", "1/3", "2/3", 0.1492], ["S", "1a", 0, 0, 0], ["Br", "2d", "1/3", "2/3", 0.6977]]}}, "values": {"formation_energy_eV_per_atom": -1.698, "energy_above_hull_meV_per_atom": 8, "cohesive_energy_eV_per_atom": 3.63, "band_gap_eV": 4.51, "gap_is_direct": false, "least_direct_gap_eV": 4.9, "density_g_per_cm3": 3.52, "volume_Å3_per_atom": 22.67, "magnetic_order": "none", "dimensions_of_bonding": 2, "is_polar": false, "nearest_neighbours_Å": {"Mg–S": 2.63, "Mg–Br": 2.65}, "neighbours": {"Mg": "3 S at 2.63 Å and 3 Br at 2.65 Å [MgS₃Br₃ octahedron]", "S": "6 Mg at 2.63 Å", "Br": "3 Mg at 2.65 Å"}, "shortest_distances_of_other_pairs_Å": {"Mg–Mg": 3.68}, "lowest_mixture_of_other_formulas": [{"formula": "MgBr2", "space_group": "P-3m1", "share_of_atoms": 0.6, "formation_energy_eV_per_atom": -1.71, "structure_is_from": "the Materials Project"}, {"formula": "MgS", "space_group": "Fm-3m", "share_of_atoms": 0.4, "formation_energy_eV_per_atom": -1.699, "structure_is_from": "the Materials Project"}], "energy_above_that_mixture_meV_per_atom": 8}, "notes_on_the_results": {"notes": ["Through its 3 S and 3 Br, Mg shares edges with 9 Mg, and corners with 3 Mg (Mg–S–Mg 180°).", "The strongest bonds, judged by their lengths, form layers, and the shortest contact between those is Br–Br at 3.94 Å.", "The formation energy is relative to hcp Mg, orthorhombic S₈ and solid Br₂.", "Another structure of this formula, one from Alexandria in space group R-3m, is level with the crystal, and has nearly the same volume.", "No moments survive from a start with parallel spins.", "The band gap is indirect, from Γ to M. The least direct gap lies at Γ."]}, "run_times": {"relaxation_and_ground_state": ["The learned potential PET-MAD, first guess at the structure, which DFT may not use (5 atoms): 9 s on 4 vCPUs (AMD EPYC).", "r²SCAN+rVV10 single point (5 atoms, 72 k-points, spin-polarised): 6 s on 4 vCPUs (Intel Xeon).", "r²SCAN+rVV10 relaxation, 2 runs (5 atoms): 14 s (400 k-points, 5 steps) and 25 s (72 k-points, 7 steps) on 4 vCPUs (Intel Xeon).", "r²SCAN+rVV10 single point with band energies, 3 runs (5 atoms, 72 k-points): from 5 s (bands at 26 k-points) to 7 s (bands at 15 k-points) on 4 vCPUs (Intel Xeon), summing to 19 s.", "Together these used 4.9 vCPU-minutes."]}}